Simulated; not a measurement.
{"formula": "CaGe2O5", "space_group": "C2/c", "property": "effective masses", "method": {"name": "r²SCAN without spin–orbit coupling or phonons, as the bare bands' conductivity masses, averaged over each edge's carriers at 300 K", "program": "The DFT code and BoltzTraP2 26.3.1"}, "notes": ["A carrier's mass is the harmonic mean over directions.", "The distance to the next band is the least at one k-point, among the states within 0.1 eV of the edge.", "Coordinates of k are in the reciprocal axes of the conventional cell.", "The remaining notes are on the crystal's structure and ground state.", "A measured crystal that otherwise matches it is reported with a distortion to a lower symmetry, which the calculated one lacks.", "The gap in r²SCAN is typically 20 to 30% too narrow, by our tests."], "caution": "Some of these results are doubtful; see the notes after them.", "values": {"electron_mass_mₑ": 0.36, "electron_masses_by_direction_mₑ": {"at 10° from c": 0.35, "along b": 0.36, "at 10° from the normal to the bc plane": 0.39}, "electron_density_of_states_mass_mₑ": 0.36, "effective_density_of_conduction_states_at_300_K_per_cm3": 5.4e+18, "conduction_bottom_at": "Γ", "distance_to_the_next_conduction_band_eV": 2.46, "hole_mass_mₑ": 3.2, "hole_masses_by_direction_mₑ": {"normal to the ab plane": 1.8, "along a": 4.1, "along b": 7.5}, "hole_density_of_states_mass_mₑ": 6.0, "effective_density_of_valence_states_at_300_K_per_cm3": 3.7e+20, "valence_top_at": "near k = (0.33, 0.04, −0.2)", "distance_to_the_next_valence_band_eV": 0.13}, "structure": {"cell": {"a": 6.559, "b": 8.786, "c": 6.887, "beta": 113.22}, "sites": [["Ca", "4e", 0, 0.3291, 0.25], ["Ge", "4a", 0, 0, 0], ["Ge", "4e", 0, 0.685, 0.25], ["O", "4e", 0, 0.0689, 0.25], ["O", "8f", 0.1055, 0.2019, 0.6017], ["O", "8f", 0.1934, 0.44, 0.9266]], "relaxed_in": "r²SCAN", "starting_structure": "a calculated one from the Materials Project"}, "ground_state": {"method": "r²SCAN", "program": "dft", "energy_above_hull_meV_per_atom": 0, "magnetic_order": "none"}, "notes_on_the_results": {"on_the_method": {"known_error": "We have no test on bands as narrow as its holes', whose masses depend strongly on the functional, and whose real carriers often hop as small polarons, while in our tests the electrons' masses of 12 semiconductors were 8% off HSE06's."}}, "run_times": {"this_property": ["r²SCAN single point with band energies, 5 runs (16 atoms, 48 k-points): from 9 s (bands at 88 k-points) to 16 s (bands at 320 k-points) on 16 vCPUs (AMD EPYC), summing to 67 s.", "r²SCAN single point with band energies (16 atoms, 48 k-points, bands at 1 k-point): 10 s on 4 vCPUs (Intel Xeon).", "BoltzTraP2, band interpolation and Boltzmann transport (16 atoms, 3 bands, 597 irreducible k-points): 11 s on 4 vCPUs (Intel Xeon).", "Together these used 19 vCPU-minutes."]}}